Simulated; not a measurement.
{"film": "amorphous In–Ga–Zn oxide (In:Ga:Zn = 2:3:1)", "defect": "one added H", "method": "Plane-wave PAW DFT in VASP 6.6.1, with the potentials In_d, Ga_d_GW, Zn, O and H, at 450 eV, in a periodic amorphous cell of about 72 metal atoms, made self-consistent at the one k-point (¼, ¼, ¼). Each run begins with a rough one in PBEsol, which in a charged cell gives a BRMIX warning, as it starts from neutral atoms. Every run is a single point at a structure that r²SCAN relaxed in our DFT code, in a cell that a learned potential had quenched. A defect's structure is a minimum from a search about one site. It needn't be the lowest there, nor its charge the stable one. The cell has one defect for about 100 O, and a uniform background cancels any charge. Its O are matched to the perfect film's by the least movement, which also names any vacant site, and a distance from the defect is from the nearest of that site and its H. r²SCAN and LAK are meta-GGAs, and HSE06 is a screened hybrid. A quadrupole coupling, as NMR sees it, is C_Q = eQV_zz/h, where V_zz is the largest principal value in size of the electric field gradient at the nucleus, with the atoms at rest and no spin. η is that tensor's asymmetry, from 0 to 1, and near 1 the sign of C_Q means little. Q is 2.85783 for ²H, −25.58 for ¹⁷O, 772 for ¹¹⁵In, 107 for ⁷¹Ga and 122 for ⁶⁷Zn, in mb (Pyykkö, Mol. Phys. 116, 1328, 2018), the last good to 8%. The cores are frozen, so their polarisation is left out. The atoms described are any H, any hydroxyl's O, the nearest metal to any H on metal and, where electrons are trapped, the nearby metal or pair of metals whose spheres gain most s electrons in r²SCAN. Beside an H, those must also match the metals that hold the electrons in our DFT code. If that leaves no O or no metal, the most changed one is added, which is that within 4 Å whose 1s level the defect moves most, up or down. In, Ga and Zn count as bonded to O within 2.65, 2.35 and 2.5 Å, and to H within 2.45, 2.2 and 2.25, and H to O within 1.3.", "film's_making": "The film is modelled by 8 cubic, periodic and stoichiometric cells of 174 atoms, with no surface and no hydrogen of their own. A learned potential cooled each from a melt, at 10 K/ps from 1,900 to 700 K, at no pressure. r²SCAN relaxed the cells to zero pressure, though a cube keeps a shear stress of about 1 GPa, and aged them: it put a vacancy (neutral, and +2) or a proton at each O, or a hydride beside each metal atom, relaxed, undid that and relaxed again, and kept any form that was over 0.04 eV lower with no O–O or metal–metal bond. A wider search can still find lower ones. A sputtered or ALD film isn't made so, and its structure may differ.", "known_errors": "Against PySCF's r²SCAN with all electrons in 11 small molecules, the gradients at In, Ga and Zn were on average 10 to 12% too small with the usual potentials, and 2 to 4% with semicore ones, which free the next s and p shells. With either they were about 4% too small at O, and 3% too large at H. In four cells of amorphous InGaZnO₄, semicore potentials raised In's by 10%, Ga's by 9% and Zn's by 4%. No value here is corrected for that. In five defects' cells with the usual potentials, a cutoff of 600 eV or four k-points moved an element's in r²SCAN by under 1% on average. No larger cell was tried, and no second code has repeated a film.", "lab_check": "Against seven measured couplings of Zn, Ga and O in crystalline oxides and hydroxides, r²SCAN's median miss was 20%, which misses our bar of 15%, LAK's 20% and HSE06's 18%. r²SCAN's were 20 to 26% too small at three Ga, 43% at the one Zn, and up to 17% too large at three O. With semicore potentials, which we tried afterwards, its median miss was 18%. We found none at In or H, or in a film.", "series": "Quadrupole couplings: added H atoms in amorphous In–Ga–Zn oxide (In:Ga:Zn = 2:3:1)", "cell": {"name": "cell 7, site 160", "atoms_with_no_defect": "In24 Ga36 Zn12 O102", "side_Å": 12.98, "film's_density_g/cm³": 5.81}, "charge": "−1", "hydrogen_is": "a hydroxyl", "atoms_within_4_Å_of_the_defect_or_described_below,_by_their_numbers_in_this_cell,_xyz_in_Å": "H 174: 0.00 0.00 0.00; O 139: -0.59 -0.41 -0.68; O 147: 0.85 1.30 1.01; Ga 39: -0.81 0.83 -2.11; Ga 58: 2.16 0.22 1.75; Zn 71: -0.59 1.77 2.15; O 157: -0.48 2.47 -1.34; In 16: -0.80 -2.64 -0.75; O 113: -2.19 0.86 1.67; O 151: 2.92 -0.38 0.19; In 18: -3.06 0.05 -0.12; In 3: 1.43 2.77 -0.34; O 168: 1.34 -2.52 -1.44; O 85: 0.13 -3.06 1.19; O 129: 2.29 1.65 -1.93; O 154: 1.34 -0.66 3.14; O 160: -2.58 0.48 -2.36; Ga 45: 2.84 -2.14 -0.40; O 94: 0.19 0.52 -3.62; Ga 48: -1.46 -3.06 2.10", "about_this_form": ["In r²SCAN this form's highest filled level lies over the conduction edge or within 0.3 eV of it, so in a larger cell the band may take its electrons.", "Its H is bonded as at charge +1, and metals nearby trap the two further electrons. Except in Ga-rich films with no In, such forms nearly always lie over their site's form at +1 in HSE06, even with the Fermi level at the conduction edge.", "The film doesn't go back once this defect is undone, so its changes include a lasting rearrangement."], "nuclei": [{"nucleus": "²H of atom 174", "is": "a hydroxyl's H", "neighbours_(and_how_many_O_each_metal_has)": "nearest O at 0.989 and 1.85 Å; its O has Ga at 1.90 Å (4 O), In at 2.24 Å (6 O), In at 2.57 Å (4 O)", "C_Q_MHz": {"r²SCAN": 0.227, "LAK": 0.226, "HSE06": 0.228}, "η": {"r²SCAN": 0.08, "LAK": 0.08, "HSE06": 0.08}}, {"nucleus": "¹⁷O of atom 139", "is": "a hydroxyl's O", "neighbours_(and_how_many_O_each_metal_has)": "Ga at 1.90 Å (4 O), In at 2.24 Å (6 O), In at 2.57 Å (4 O); H at 0.989 Å", "from_the_defect_Å": 0.99, "in_the_perfect_film": "Ga at 1.85 Å (4 O), In at 2.09 Å (5 O), In at 2.14 Å (5 O)", "moved_from_there_Å": 0.07, "in_the_perfect_film_in_r²SCAN": {"C_Q_MHz": 4.3, "η": 0.27}, "C_Q_MHz": {"r²SCAN": 5.59, "LAK": 5.54, "HSE06": 5.76}, "η": {"r²SCAN": 0.77, "LAK": 0.86, "HSE06": 0.73}}, {"nucleus": "¹¹⁵In of atom 18", "is": "a metal with a share of the trapped electrons", "neighbours": "O at 2.15, 2.20, 2.33 and 2.57 Å; nearest metal In at 2.88 Å", "from_the_defect_Å": 3.06, "in_the_perfect_film": "O at 2.09, 2.14, 2.16, 2.17 and 2.23 Å; nearest metal Ga at 2.83 Å", "moved_from_there_Å": 0.45, "s_electrons_gained_in_r²SCAN": 0.25, "in_the_perfect_film_in_r²SCAN": {"C_Q_MHz": 274, "η": 0.72}, "C_Q_MHz": {"r²SCAN": 187, "LAK": 197, "HSE06": 200}, "η": {"r²SCAN": 0.75, "LAK": 0.83, "HSE06": 0.8}}], "other_atoms_within_4_Å": {"columns": "the atom (and its neighbours), its distance from the defect in Å, C_Q in MHz in the perfect film in r²SCAN, the same here in r²SCAN, LAK and HSE06, and η here in r²SCAN", "rows": ["O 147 (InGaZn) 1.85 5.13 3.06 2.76 3.26 0.55", "Ga 39 (4 O) 2.41 15.4 14.8 15.1 15.4 0.30", "Ga 58 (4 O) 2.79 14.9 16.8 16.6 17.3 0.96", "Zn 71 (4 O) 2.84 -18.5 17.7 18.0 18.2 0.45", "O 157 (InGa2) 2.85 5.46 5.49 5.06 5.74 0.39", "In 16 (6 O, was 5 O) 2.86 264 84 82 89 0.60", "O 113 (InGaZn, was InGa2Zn) 2.88 2.72 5.37 5.01 5.54 0.35", "O 151 (InGa2) 2.96 5.78 5.99 5.66 6.16 0.21", "In 3 (5 O) 3.14 109 129 127 136 0.18", "O 168 (InGaZn2) 3.19 -4.90 -4.93 -4.75 -5.09 0.39", "O 85 (InGa2) 3.29 5.53 4.80 4.46 5.00 0.50", "O 129 (In2Ga) 3.42 4.60 4.94 4.52 5.20 0.77", "O 154 (Ga2) 3.48 4.97 4.44 4.18 4.62 0.92", "O 160 (In2GaZn) 3.53 3.41 3.51 3.26 3.62 0.81", "Ga 45 (4 O) 3.58 -15.1 -12.8 -12.9 -13.5 0.70", "O 94 (InGa2) 3.67 5.16 5.20 4.83 5.43 0.39", "Ga 48 (4 O) 3.99 18.8 -10.6 -10.6 -11.1 0.46"]}, "run_times": ["r²SCAN ground state, with core levels and field gradients, in VASP, 2 runs (174 to 175 atoms): 748 to 883 s each on 16 vCPUs (AMD EPYC).", "LAK ground state, with core levels and field gradients, in VASP (175 atoms): 845 s on 16 vCPUs (AMD EPYC).", "HSE06 ground state, with core levels and field gradients, in VASP (175 atoms): 3,574 s on 16 vCPUs (AMD EPYC)."]}